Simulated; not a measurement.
{"formula": "CdSe", "space_group": "P6_3mc", "property": "the electronic and static permittivities, Born charges and optical vibrations at Γ", "method": {"name": "the dielectric response, starting from the crystal as relaxed in r²SCAN+D4", "program": "our DFT code", "run_in": "r²SCAN+D4", "as_run": ["Our DFT code calculated the response to a field by perturbation theory in r²SCAN, and the vibrations at Γ from displacements in r²SCAN+D4, for the relaxed crystal."], "by_quantity": ["birefringence: r²SCAN, of the electrons alone, at long wavelengths; in size", "electronic permittivity: r²SCAN", "refractive index: r²SCAN, of the electrons alone, at long wavelengths"], "in_general": "Perturbation theory gives the electronic permittivity and, except in most magnets, the Born charges. Where it can't take the ground state's functional, another stands in. Harmonic vibrations give the ions' part. Against measurements, r²SCAN's electronic permittivity was typically 5% off (HSE06's 2%), at worst 31% high or 66% low, and the top frequency 3%. Across 120 crystals, r²SCAN's static permittivity was typically 4% off below 20, and 21% above. Our DFT code gives the electrons' response and force constants. A repeat uses VASP. Our own scripts take slopes where runs give only forces or Berry phases, impose symmetry and sum rules, find the modes, and apply Gonze and Lee's formulas.", "caveats": ["In our tests r²SCAN's ε∞ was 7% above measurement in GaAs, but 29% in Cu₂O, whose band edge has d states."]}, "notes": ["Our DFT code calculated the response to a field by perturbation theory in r²SCAN, and the vibrations at Γ from displacements in r²SCAN+D4, for the relaxed crystal."], "caution": "Some of these results are doubtful; see the notes after them.", "values": {"electronic_permittivity": "6.37 (in r²SCAN)", "static_permittivity": 9.7, "refractive_index": "2.524 (in r²SCAN)", "birefringence": "0.016 (in r²SCAN)", "lowest_optical_vibration_at_Γ_in_cm⁻¹": 33, "highest_vibration_at_Γ_without_the_longitudinal_shift_in_cm⁻¹": 187, "highest_vibration_at_Γ_with_the_longitudinal_shift_in_cm⁻¹": 206}, "structure": {"cell": {"a": 4.324, "c": 7.05}, "sites": [["Cd", "2b", "1/3", "2/3", 0], ["Se", "2b", "1/3", "2/3", 0.3759]], "relaxed_in": "r²SCAN+D4", "starting_structure": "a measured one from the Crystallography Open Database"}, "notes_on_the_results": {"notes": ["Electronic permittivity ε∞, with the ions held: 6.34 in the plane of a and b and 6.42 along c, with a mean of 6.37. Well below the gap and above the vibrations, the mean gives a refractive index of 2.524, and the birefringence is 0.016, with the higher index for a field along c. In r²SCAN, whose gaps are usually too narrow, the least direct gap is only 1.13 eV, so the index and the figures that follow from it may be too large. In our tests r²SCAN's ε∞ was 7% above measurement in GaAs, but 29% in Cu₂O, whose band edge has d states.", "Born charges in e, as means over directions: Cd +2.21, Se −2.21. For a shift and a field along c they are +2.28 and −2.28.", "Static permittivity, with the ions free and the cell held: 9.47 in the plane of a and b and 10.0 along c, with a mean of 9.65. Of the 3.28 that the ions add to the mean, 2.09 comes from the vibration at 168 cm⁻¹ (kinetic energy 59% Se and 41% Cd) and 1.20 from that at 164 cm⁻¹ (59% Se and 41% Cd). The polar vibrations' mean frequency, weighted by what each adds and taken over inverse squares, is 167 cm⁻¹.", "Optical vibrations at Γ, without the longitudinal shift, in cm⁻¹: 33 (×2), 123, 164*, 168* (×2), 172 (×2), 187. Those marked * are infrared-active. The lowest one's kinetic energy is 65% Cd and 35% Se, and the highest one's 86% Se and 14% Cd. With the field that a long polar wave brings, the highest frequency in any direction is 206 cm⁻¹, and that vibration's kinetic energy is 59% Se and 41% Cd."], "on_the_method": {"caveats": ["In r²SCAN, whose gaps are usually too narrow, the least direct gap is only 1.13 eV, so the index and the figures that follow from it may be too large."]}}, "run_times": {"this_calculation": ["Our DFT code, r²SCAN+D4 finite-difference Γ-point phonons with their ground state (4 atoms, 245 k-points): 38 s on 4 vCPUs (Intel Xeon).", "Our DFT code, r²SCAN DFPT permittivity and Born charges with their ground state (4 atoms, 245 k-points, 1,568-point k-mesh for the field's response in a reduced basis): 4.3 min on 4 vCPUs (Intel Xeon).", "Together these used 20 vCPU-minutes."]}}